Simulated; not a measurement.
{"formula": "Y6SnSe5", "space_group": "C2/m", "property": "optical response and colour of a metal", "method": {"name": "r²SCAN+rVV10", "program": "dft", "known_error": "In our tests on 21 metals, its reflectance near 633 nm missed the measured one by 4 percentage points in the median, but by 19 to 28 in copper, TiN and AuAl₂, and in an earlier test by 38 in VN."}, "notes": ["The spectrum is that of independent particles, without local fields or spin–orbit coupling. The free electrons' damping isn't calculated, but taken as 0.1 eV. The transitions between bands are smeared by 0.1 eV, and their lifetimes, which would smooth peaks and dips, are left out.", "A reflectance is a flat surface's at normal incidence, and the colour is that of its mirror reflection in daylight. They and ε are means over polarisations. The film is free-standing and has that mean ε, and the sunlight is AM1.5G. The sphere is far smaller than the wavelength, and a value for a range is a mean over photon energy. The dip is the lowest clear local minimum from 390 to 750 nm, and its place is only rough.", "The lowest plasmon is taken as the first energy at which ε₁ rises through zero with an ε₂ under 2, or under 5 if that zero is sharp. The strongest peak of energy loss can lie far higher. Over 8 eV ε₁ often grazes zero, so the plasmon can be many eV wide, and another zero could have counted. Its energy hasn't been tested against measurement."], "values": {"unscreened_plasma_energy_of_free_electrons_eV": 4.33, "least_unscreened_plasma_energy_over_polarisations_eV": 4.23, "polarisation_of_plasmon_and_onset": "none, as they are those of the mean ε", "lowest_plasmon_eV": 15.65, "interband_onset_eV": null, "reflectance_percent": {"450 nm": 31, "550 nm": 28, "633 nm": 22, "650 nm": 21}, "permittivity_at_633_nm": {"ε1": 2.8, "ε2": 4.4}, "dip_in_reflectance": {"wavelength_nm": 670, "reflectance_percent": 20}, "interband_ε2": {"0.5 eV": 32, "0.75 eV": 8.9, "1 eV": 3.7, "1.25 eV": 2.4, "1.5 eV": 2.1, "2 eV": 4.5, "3 eV": 6.8, "5 eV": 6.3}, "colour_CIELAB": {"L*": 59, "a*": -4, "b*": -6, "C*": 7}, "sunlight_absorbed_by_an_opaque_piece_percent": 49, "daylight_through_a_10_nm_film_percent": 55, "width_of_hyperbolic_range_eV": 0.0, "absorption_of_a_small_sphere_in_water_um2_per_um3": {"400 to 700 nm": 20, "700 to 1350 nm": 21}, "mean_interband_ε2_from_800_to_2500_nm": 7.0}, "structure": {"cell": {"a": 7.144, "b": 12.357, "c": 7.131, "beta": 109.47}, "sites": [["Y", "4i", 0.2533, 0, 0.747], ["Y", "8j", 0.2465, 0.3314, 0.7452], ["Sn", "2a", 0, 0, 0], ["Se", "2d", 0, 0.5, 0.5], ["Se", "4g", 0, 0.3328, 0], ["Se", "4h", 0, 0.1653, 0.5]], "relaxed_in": "r²SCAN+rVV10", "starting_structure": "a calculated one from the Alexandria database"}, "ground_state": {"method": "r²SCAN+rVV10", "program": "dft", "energy_above_hull_meV_per_atom": 4, "magnetic_order": "none"}, "notes_on_the_results": {"notes": ["The free electrons' plasma energy is 4.33 eV (4.5 at 54° from a, 4.2 along b and 4.2 at 35° from c). The mean ε₁ first rises through zero at 1.72 eV, but with an ε₂ of 3.1 that is too damped to count as a plasmon. With such a loss a zero counts only if its width is under a fifth of its energy, and this one's width is 0.43 eV. The lowest zero that is sharp, or has little loss, is the plasmon at 15.65 eV.", "Up to 8 eV, the mean ε₂ of the transitions between bands has local peaks of 7.2 at 2.7 eV and 7.4 at 6.2 eV. It is already over 1 at 0.3 eV, the lowest energy that is looked at, so no onset is given. A clear window, in which it stays under 1 just above the plasmon, is looked for only where the plasmon lies under 5 eV.", "At 633 nm, depending on the polarisation, the reflectance runs from 21 to 23%, a contrast of 2 points.", "Between 0.5 and 5 eV, a small sphere of it in water absorbs with its most prominent peak at 1.53 eV, where its cross-section for each volume is 61 μm² per μm³ and ε is −3.2 + 2.4i for the polarisation that absorbs most. The sphere's plasmon needs ε₁ near −3.5 and a small ε₂.", "From 7.33 eV to 7.51 eV, ε₁ is negative for one polarisation and positive for another. But to count as hyperbolic it has to be larger in size than ε₂ in both, and no such range is 0.05 eV wide. Within that stretch it comes nearest at 7.43 eV, where ε is −0.23 + 6.7i at 48° from c and 0.21 + 6.6i along b."]}, "run_times": {"this_property": ["r²SCAN+rVV10 single point with independent-particle optics (12 atoms, 6×6×6 k-mesh, 195 bands, k·p interpolation between the k-points): 71 s on 16 vCPUs (AMD EPYC)."]}}